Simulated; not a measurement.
{"formula": "Ti4Ni2O", "space_group": "Fd-3m", "property": "relaxed structure and ground state", "method": {"name": "revPBE+D3", "program": "dft", "in_general": "The crystal is relaxed with density functional theory in a plane-wave PAW code, using revPBE+D3, with spin. That is revPBE, a GGA functional, with the D3(BJ) correction for dispersion forces. DFT starts from a learned potential's guess (PET-MAD or PET-OMat) where that lies near the starting structure, and from the starting structure too where the guess goes far. A few collinear magnetic orders are tried wherever a moment survives, and the relaxation keeps the starting symmetry unless such an order lowers it. All this is at 0 K, for perfectly ordered crystals, without zero-point energy, spin–orbit coupling or a Hubbard U."}, "structure": {"origin_choice": 2, "cell": {"a": 11.119}, "sites": [["Ti", "16c", 0, 0, 0], ["Ti", "48f", 0.4415, 0.125, 0.125], ["Ni", "32e", 0.2118, 0.2118, 0.2118], ["O", "16d", 0.5, 0.5, 0.5]], "relaxed_in": "revPBE+D3", "starting_structure": "a measured one from the Crystallography Open Database", "before_relaxation": {"space_group": "Fd-3m", "origin_choice": 2, "cell": {"a": 11.328}, "sites": [["Ti", "16c", 0, 0, 0], ["Ti", "48f", 0.437, 0.125, 0.125], ["Ni", "32e", 0.209, 0.209, 0.209], ["O", "16d", 0.5, 0.5, 0.5]]}}, "values": {"volume_Å3_per_atom": 12.28, "density_g_per_cm3": 6.28, "formation_energy_eV_per_atom": -1.084, "band_gap_eV": 0.0, "magnetic_order": "antiferromagnetic", "net_spin_moment_μB_per_formula_unit": 0.0, "largest_atomic_spin_moment_μB": 0.13}, "measured": ["Measured at an unlisted temperature: a = 11.328 Å (Transactions of the Metallurgical Society of AIME 227, 674, 1963; COD 1527849). The relaxed volume is 5.4% smaller. In the measured cell, the relaxed fractional coordinates put every atom within 0.06 Å of its measured place."], "notes_on_the_results": {"notes": ["Relaxed Ti₄Ni₂O: space group Fd-3m, 28 atoms in the primitive cell, 12.28 Å³ per atom, 6.28 g/cm³", "Neighbours: Ti1 has 6 Ni at 2.43 Å and 6 Ti at 2.90 Å [icosahedron]. Ti2 has 2 O at 2.07 Å (143° apart), 4 Ni (2 at 2.58 and 2 at 2.90 Å) and 10 Ti (4 at 2.89, 2 at 2.90 and 4 at 2.97 Å). Ni has 9 Ti (3 at 2.43, 3 at 2.58 and 3 at 2.90 Å) and 3 Ni at 2.73 Å. O has 6 Ti at 2.07 Å [OTi₆ octahedron].", "Formation energy: −1.084 eV per atom, from ω-Ti (space group P6/mmm; revPBE+D3 puts this form 19 meV per atom lower than hcp Ti), ferromagnetic fcc Ni (space group Fm-3m) and O₂ molecules.", "Magnetism: undecided, since the lowest states are too close to rank with confidence. One has a net moment of 0.8 μB per formula unit, and the results here are for another, which is antiferromagnetic, with no net moment. Spins are parallel out to 2.73 Å, and opposed in all of the Ni–Ti2 pairs at 2.90 Å and in all of the Ti2–Ti2 pairs at 2.97 Å. The pairs that O bridges at over 140° are Ti–O–Ti at 4.14 Å (180°), all opposed. The moments within atomic spheres, whose radii are about 0.4 of each atom's shortest bond and so grow with it, are Ti2 ±0.13, Ni ±0.07 μB. DFT often gives a metal weak moments that the real one lacks, so these may not be real.", "This is the lowest state found from ten collinear starts. On the structure relaxed from parallel spins, rougher runs with fewer k-points give the states these energies in meV per magnetic atom: this order, −1.4; parallel, 0; no moments, +0.6. The list has only the lowest of the opposed orders. With the full k-points, and relaxed only where that promised a gain, this state lies 1.5 meV per magnetic atom below parallel spins. This order promised next to none, so its structure is the one to which the parallel start relaxed. The atoms that count as magnetic here are 3/4 of the Ti and all of the Ni.", "Band gap (revPBE+D3): none, so it is a metal. The density of states at the Fermi level, averaged over about 0.1 eV, is 1.02 per eV per atom."]}, "run_times": {"this_calculation": ["revPBE+D3 single point, 10 runs (28 atoms): from 16 s (5×5×5 k-mesh, light settings) to 2.1 min (7×7×7 k-mesh, spin-polarised) on 4 vCPUs (Intel Xeon), summing to 7.1 min.", "revPBE+D3 single point, 5 runs (spin-polarised): from 13 s (28 atoms, 7×7×7 k-mesh) to 50 s (28 atoms, 5×5×5 k-mesh, light settings) on 16 vCPUs, summing to 2.6 min.", "revPBE+D3 relaxation (28 atoms, 5×5×5 k-mesh, spin-polarised, 5 steps): 36 s on 16 vCPUs (Intel Xeon).", "revPBE+D3 single point with band energies (28 atoms, 7×7×7 k-mesh, bands at 47 k-points, spin-polarised): 5.2 min on 4 vCPUs (Intel Xeon).", "s-dftd3, D3 dispersion energies at several volumes (28 atoms): 1 s on 4 vCPUs (AMD EPYC).", "Together these used 1.7 vCPU-hours."]}}